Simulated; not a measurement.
{"formula": "Dy2Al3Si2", "space_group": "C2/m", "property": "orbital make-up of the electronic states", "method": {"name": "r²SCAN, with Löwdin's projections of the states", "program": "our DFT code", "known_error": "In our tests on 61 crystals, our DFT code and VASP agreed within 0.05 eV on a centre and 1 point on a share nine times in ten, but another choice of orbitals often changes a share by 10 to 60% of itself, and typically moves a centre by 0.1 eV, or by 0.3 for an early metal's d and 0.7 for a metal's p."}, "notes": ["Our DFT code projects the states on free atoms' orbitals, made orthogonal by Löwdin's method, and our own script averages over energy, so counts and shares are approximate.", "A shell's centre is the mean energy of the middle 80% of its filled states, over all its element's atoms, and its marks are the means around their 10% and 90% points. Its count includes its share of the bonds, so a formally empty shell has one too.", "Energies are from the Fermi level, and states are counted down to −17 eV. A shell may have gaps between its marks, so its centre is a mean and needn't be a level. Weight in a distant band can pull a mark far out, and the centre too.", "Densities of states are of both spins, and are converged to about 5%, except beside narrow peaks and in dips. Those at the Fermi level are averaged over about 0.1 eV, so beside a steep edge they take in its tail.", "The rest of the states lies in shells that aren't named, such as most elements' outer s, or in no orbital, as between the atoms. Most metals' empty p shells aren't projected on, so their neighbours' counts and shares take in part of that weight.", "The d shell of Dy is wide enough to take in part of the neighbours' states, so its weight in the filled states and at the Fermi level can be too high.", "The remaining notes are on the crystal's structure and ground state.", "Dy is calculated as trivalent, with its 4f electrons held in the core, so their moment and levels are left out. Its PAW file is pslibrary's, regenerated with an added f projector that was set by agreement with VASP."], "values": {"filled_shells": {"Dy 5d": {"electrons_per_atom": 2.5, "centre_eV": -2.49, "lower_mark_eV": -7.0, "upper_mark_eV": -0.5}, "Al 3p": {"electrons_per_atom": 2.0, "centre_eV": -3.67, "lower_mark_eV": -8.6, "upper_mark_eV": -1.0}, "Si 3p": {"electrons_per_atom": 2.9, "centre_eV": -3.56, "lower_mark_eV": -7.2, "upper_mark_eV": -1.2}}, "states_at_the_fermi_level_per_eV_per_atom": 0.27, "mean_states_per_eV_per_atom_in_ranges_from_the_fermi_level": {"−1.5 to 0 eV": 0.42, "−0.3 to 0 eV": 0.32, "0 to 0.3 eV": 0.24, "0 to 1.5 eV": 0.34}, "shares_at_the_fermi_level_percent": {"Dy 5d": 46, "Al 3p": 25, "Si 3p": 15, "the rest": 13}, "states_at_the_fermi_level_per_eV_per_atom_of_its_element": {"Dy 5d": 0.44, "Al 3p": 0.16, "Si 3p": 0.15}}, "structure": {"cell": {"a": 10.131, "b": 4.033, "c": 6.587, "beta": 100.97}, "sites": [["Dy", "4i", 0.3801, 0, 0.6777], ["Al", "2a", 0, 0, 0], ["Al", "4i", 0.3064, 0, 0.132], ["Si", "4i", 0.0924, 0, 0.6408]], "relaxed_in": "r²SCAN", "starting_structure": "a measured one from the Crystallography Open Database"}, "ground_state": {"method": "r²SCAN", "program": "our DFT code", "energy_above_hull_meV_per_atom": 0, "magnetic_order_without_4f_moments": "none"}, "notes_on_the_results": {"notes": ["Within 1.5 eV of the Fermi level the density of states, per eV and atom and averaged over about 0.1 eV, is highest (0.58) at the upper end of that range. Within 1.5 eV of the Fermi level it is lowest (0.20) at +0.60 eV."]}, "run_times": {"this_property": ["Our DFT code, r²SCAN single point with density of states (7 atoms, 600 k-points, 3,240-point k-mesh for the density of states): 18 s on 16 vCPUs (AMD EPYC)."]}}